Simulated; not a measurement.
{"formula": "SrV6O11", "space_group": "Cc", "property": "lattice thermal conductivity", "of": {"temperature_K": 300}, "method": {"name": "the phonons' Boltzmann equation with three-phonon, four-phonon and isotope scattering but none by spins, and wave-like tunnelling between branches, on forces from r²SCAN+U", "program": "The DFT code, phono3py 4.13 and FourPhonon 1.3, with our own scripts for the force constants", "known_error": "Our test against measurement left out runs that failed such a check."}, "notes": ["The forces are those of the ferrimagnetic state that was calculated, at 0 K. Heat that the spins carry is left out, and so is their scattering of phonons. That scattering would lower the lattice's part, above all where the spins are disordered. In our test at 300 K, MnF₂, MnO and MnTe, and NiO and Fe₂O₃ with a U, came out at 0.7 to 1.4 times their measured conductivities, but Cr₂O₃ at 3.4 times.", "Wavevectors q are in the reciprocal axes of the conventional cell.", "The remaining notes are on the crystal's structure and ground state.", "In our tests on oxides, the gap in r²SCAN with a U missed measured ones by 0.5 eV on average, and was about as often too wide as too narrow.", "r²SCAN+U can choose the wrong magnetic order, or give one to a crystal that really has none.", "With a U, an order of the d orbitals can distort a crystal far more than it really does."], "caution": "Some of these results are doubtful; see the notes after them.", "values": {"conductivity_W_per_m_K": null}, "structure": {"cell": {"a": 5.865, "b": 9.997, "c": 13.029, "beta": 90.26}, "sites": [["Sr", "4a", 0, 0.1691, 0], ["V", "4a", 0.0009, 0.4993, 0.6049], ["V", "4a", 0.0056, 0.0025, 0.7487], ["V", "4a", 0.0057, 0.1631, 0.4974], ["V", "4a", 0.0069, 0.499, 0.893], ["V", "4a", 0.2531, 0.2481, 0.7483], ["V", "4a", 0.2553, 0.2507, 0.2496], ["O", "4a", 0.0029, 0.1624, 0.3396], ["O", "4a", 0.0041, 0.1622, 0.6572], ["O", "4a", 0.006, 0.3272, 0.1674], ["O", "4a", 0.01, 0.3251, 0.8309], ["O", "4a", 0.0104, 0.3491, 0.4991], ["O", "4a", 0.2325, 0.4223, 0.9997], ["O", "4a", 0.2444, 0.0841, 0.8317], ["O", "4a", 0.2449, 0.085, 0.1672], ["O", "4a", 0.2698, 0.0825, 0.4989], ["O", "4a", 0.2746, 0.4138, 0.3309], ["O", "4a", 0.2761, 0.4141, 0.6697]], "relaxed_in": "r²SCAN+U (U = 1 eV on V)", "starting_structure": "a measured one from the Crystallography Open Database"}, "ground_state": {"method": "r²SCAN+U", "program": "dft", "energy_above_hull_meV_per_atom": 6, "magnetic_order": "ferrimagnetic"}, "notes_on_the_results": {"notes": ["The conductivity isn't settled, since the fitted force constants miss the cubic forces by 48.5%, where the limit is 25%. That is a failure of the fit, which in a magnet or a metal can come of the electrons changing their state as the atoms move.", "The solution itself came to 3.53 W/(m K), as a mean over directions. That and the figures below may be far off, and count as no values. The force constants were fitted to the forces in 128 randomly displaced supercells, with Born charges found by perturbation theory with PBEsol+U, on the crystal as relaxed in that, with a U of 2.4 eV on V.", "By direction, the solution came to 3.87 W/(m K) along a, 3.40 along b and 3.32 along c.", "The heat capacity is 3.01 MJ/(m³ K). In displacements as large as classical thermal motion's, the cubic forces are 20% of the harmonic ones. The strongest bonds set that figure, which says little of a loosely held atom. Over all the modes, most of which carry little heat, the phonons' widths are on average 2.4% of their frequencies. Four-phonon collisions make 7% of the scattering of those that carry the heat.", "Half of the heat is carried by phonons below 66 cm⁻¹, and nine tenths below 199, in a spectrum that reaches 719. Half is carried by free paths of over 25 nm, in modes that hold 0.47% of the heat capacity. Half is carried by phonons that are faster than 3.6 km/s, and half by those that live longer than 6.2 ps. These medians follow whichever modes still carry the heat, so more scattering can raise them.", "By frequency, in steps of 50 cm⁻¹ from zero, the shares of the heat are 26, 46, 12, 6, 4 and 2%, with 3% above 300. By branch, counted from the lowest at each wavevector, the first 6 carry 21, 28, 12, 7, 5 and 0%, and the other 102 together 27%.", "These are the 8 modes with the largest shares of the heat on this mesh of 126 wavevectors, each with its number of equivalent wavevectors, its frequency, speed and lifetime, and their joint share: branch 3 at q = (1/7, 0, 0), ×2, 62 cm⁻¹, 7.0 km/s, 12 ps, 5.5%; branch 1 at q = (0, 0, 1/3), ×2, 36 cm⁻¹, 4.0 km/s, 24 ps, 4.3%; branch 2 at q = (0, 0, 1/3), ×2, 36 cm⁻¹, 4.1 km/s, 22 ps, 4.2%; branch 2 at q = (1/7, 0, 0), ×2, 34 cm⁻¹, 4.2 km/s, 23 ps, 3.8%; branch 2 at q = (0, 1/3, 0), ×2, 44 cm⁻¹, 3.9 km/s, 16 ps, 3.5%; branch 3 at q = (0, 0, 1/3), ×2, 65 cm⁻¹, 5.3 km/s, 9.8 ps, 3.1%; branch 2 at q = (1/7, 1/3, 0), ×4, 56 cm⁻¹, 3.8 km/s, 9.8 ps, 3.0%; branch 2 at q = (0, 1/3, 1/3), ×4, 59 cm⁻¹, 3.9 km/s, 8.2 ps, 2.8%. The modes nearest Γ also stand for the longer waves that the mesh misses, so their shares, and those of the lowest frequencies, depend on the mesh.", "It would be 7% higher without four-phonon scattering, the same with one isotope of each element, and the same by relaxation times, which treat every collision as resisting the flow. Tunnelling between modes gives 22% of it, or 0.78 W/(m K), which is left out of the shares of the heat above. Our own correction for the longest sound waves, which phono3py's mesh samples poorly, gives 16% of the conductivity. In grains of 100 nm, whose walls scatter every phonon, it is 2.82 W/(m K), or 80% as much. Of the heat in those grains, tunnelling aside, half is carried below 83 cm⁻¹ and nine tenths below 228, and the lowest three branches carry 52%. With the bulk crystal's tunnelling, the conductivity within such a grain is 3.08 W/(m K) along a, 2.88 along b and 2.51 along c. Tunnelling isn't calculated again for the mean values without four-phonon scattering, with one isotope of each element and in grains, but is held at 0.78 W/(m K).", "By the fitted force constants, the lowest optical mode at Γ is 86 cm⁻¹, moving the atoms mostly along a, with 88% of its kinetic energy on Sr; and the lowest mode of the waves that double the cell, at q = (0, 0, 1/2), is 51 cm⁻¹, with 52% of its kinetic energy on V, 27% on O and 21% on Sr.", "A separate calculation of its harmonic spectrum, by frozen waves, found no imaginary mode at its own wavevectors.", "The remaining notes are on the crystal's structure and ground state.", "The crystal's structure is within 0.1 Å of space group Ama2.", "The crystal's relaxation began in space group P6_3mc with 36 atoms in the primitive cell, and didn't keep that symmetry."]}, "run_times": {"this_property": ["Drawing of randomly displaced supercells: 8 s on 4 vCPUs (Intel Xeon).", "r²SCAN+U single point, 126 runs (spin-polarised): from 5.2 min (108 atoms, 20 k-points) to 1.9 h (144 atoms, 18 k-points) on 16 vCPUs, summing to 38 h.", "r²SCAN+U single point, 17 runs (spin-polarised): from 9.7 min (108 atoms, 48 k-points) to 76 min (180 atoms, 36 k-points) on 32 vCPUs, summing to 6.9 h.", "r²SCAN+U single point, with its SCF unconverged, 6 runs (spin-polarised): from 69 min to 2.4 h (both of those: 180 atoms, 12 k-points) on 32 vCPUs (AMD EPYC), summing to 10 h.", "r²SCAN+U single point, out of memory, 3 runs (spin-polarised): from 15 s (144 atoms, 20 k-points) to 21 s (180 atoms, 12 k-points) on 32 vCPUs (AMD EPYC), summing to 55 s.", "PBEsol+U single point, 3 runs (36 atoms, spin-polarised): from 23 s (32 k-points) to 77 s (128 k-points) on 16 vCPUs (AMD EPYC), summing to 2.2 min.", "PBEsol+U search for the lowest filling of the orbitals (36 atoms, 9 k-points, spin-polarised, light settings): 4.8 min on 4 vCPUs (AMD EPYC).", "PBEsol+U relaxation, 2 runs (36 atoms, spin-polarised): 88 s (120 k-points, 2 steps) and 2.3 min (50 k-points, 11 steps) on 16 vCPUs (AMD EPYC).", "PBEsol+U single point with band energies, 2 runs (36 atoms, 120 k-points, spin-polarised): 82 s (bands at 38 k-points) and 2.4 min (bands at 106 k-points) on 16 vCPUs (AMD EPYC).", "PBEsol+U DFPT permittivity and Born charges with their ground state (36 atoms, 120 k-points, 240-point k-mesh for the field's response in a reduced basis, spin-polarised): 43 min on 32 vCPUs (Intel Xeon).", "phono3py and FourPhonon, phonon Boltzmann transport with three-phonon scattering and randomly sampled four-phonon processes, after a fit of force constants to given forces (36 atoms, 126 three-phonon q-points): 31 min on 32 vCPUs (Intel Xeon).", "Together these used 1204 vCPU-hours."]}}